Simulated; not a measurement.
{"formula": "MoSeS", "space_group": "P6_3mc", "property": "point defect", "of": {"defect": "F on Se's site"}, "method": {"name": "DD-RSH-CAM supercell at one k-point, with the atoms held where r²SCAN+rVV10 left them after a search in PBEsol, and corrected for its size", "program": "VASP 6.6.1, with our DFT code for the band gap and the permittivities, and pydefect 0.10.1 for the correction", "known_error": "Seventeen donors' levels were 0.19 eV from measured ones on average, but the six deeper than 0.1 eV were 0.4 off and the worst 1.7."}, "notes": ["Charges from +1 to −1 were calculated, in a supercell of 54 atoms whose images lie 9.7 Å apart. There, at one mean-value k-point, away from Γ, VASP relaxed nine defect structures with PBEsol, and then, with r²SCAN+rVV10, the best at each charge that the defect held. A relaxation stops, often at its first step in the second functional, once it is predicted to gain under 4 meV more in the first or 8 meV in the second, and that gain is counted. One that runs out of steps may have up to 50 meV left. The size correction (after Kumagai and Oba) uses a static permittivity of 6.4 to 15.8 by axis.", "VASP then ran DD-RSH-CAM on three of the defect's structures and on the perfect cell, with the atoms held. Those are the states that were stable in r²SCAN or might become so, and the hybrid hasn't tested any other charge. The valence-band top is the perfect cell's highest level, moved by r²SCAN's step from its k-point to the true top, and the gap of 1.3 eV is DD-RSH-CAM's by our DFT code. DD-RSH-CAM's share of exact exchange falls from 100% at short range to 8% at long range, which is the inverse of the crystal's electronic permittivity, and is half way between at 0.4 Å. Where a band edge is made of d levels whose shell isn't full, DD-RSH-CAM's gap can be far too wide: by 1 to 3 eV in the monoxides from MnO to NiO (Liu et al., 2020, J. Phys.: Condens. Matter 32, 015502). In our tests it is 0.7 eV too wide in TiO₂, whose shell is empty, and in LiCoO₂, whose cobalt has no moment, it is 6.5 eV where HSE06 gives 4.2.", "Only the nearest neighbours are listed, so longer bonds may be left out."], "caution": "The crystal's structure or ground state is in some doubt; see the notes after the results.", "structure": {"cell": {"a": 3.238, "c": 12.733}, "sites": [["Mo", "2b", "1/3", "2/3", 0], ["Se", "2b", "1/3", "2/3", 0.367], ["S", "2b", "1/3", "2/3", 0.6195]], "relaxed_in": "r²SCAN+rVV10", "starting_structure": "a calculated one from the Open Quantum Materials Database"}, "values": {"host_band_gap_eV": 1.34, "stable_charges": [1, 0], "transition_levels": [{"charges": "+1/0", "above_valence_band_eV": 0.38, "below_conduction_band_eV": 0.95}]}, "ground_state": {"method": "r²SCAN+rVV10", "program": "our DFT code", "energy_above_hull_meV_per_atom": 6, "magnetic_order": "none"}, "notes_on_the_results": {"notes": ["As the Fermi level rises through the gap, the defect's charge goes from +1 to 0. (+1/0) lies 0.38 eV above the valence-band top and 0.95 eV below the conduction-band bottom. No negative state was found to be stable in the gap (though the crossing (0/−1) lies only 0.08 eV inside the conduction band).", "Counting from the valence-band top, the study from r²SCAN+rVV10's energies, in HSE06's gap of 1.4 eV, has (+1/0) at 0.54 eV; (0/−1) at 1.32 eV. That puts (+1/0) 0.82 eV and (0/−1) 0.04 eV below HSE06's conduction-band bottom.", "At a charge of +1, it has 3 Mo at 2.21 Å, where Se had 3 Mo at 2.52 Å, and lies 0.4 Å off the site. At a charge of 0, with one unpaired electron and 74% of the atoms' spin on one Mo, it has 3 Mo at 2.15 to 2.67 Å, where Se had 3 Mo at 2.52 Å, and lies 0.5 Å off the site.", "The remaining notes are on the crystal's structure and ground state.", "At its size, the gap in r²SCAN+rVV10 is typically 20 to 40% too narrow, by our tests, and can be under half the real one."]}, "run_times": {"this_property": ["Our DFT code, r²SCAN DFPT permittivity and Born charges with their ground state (6 atoms, 243 k-points, further k-points of its own for the field's response): 13 s on 4 vCPUs (AMD EPYC).", "Our DFT code, RPA@r²SCAN dielectric matrix at one q-point with its ground state (6 atoms, 9 k-points, 1,038 empty bands, 150 eV screening cutoff): 28 s on 16 vCPUs (AMD EPYC).", "Our DFT code, DD-RSH-CAM single point, 2 runs (6 atoms, 243 k-points): 35 s each on 16 vCPUs (AMD EPYC).", "Our DFT code, DD-RSH-CAM's screened stand-in single point with band energies (6 atoms, 243 k-points, bands at 1 k-point): 48 s on 16 vCPUs (AMD EPYC).", "Our DFT code, r²SCAN single point, 2 runs (6 atoms): 5 s (98 k-points) and 7 s (432 k-points) on 4 vCPUs (AMD EPYC).", "Our DFT code, r²SCAN single point with band energies, 4 runs (6 atoms): from 6 s (243 k-points, bands at 4 k-points) to 13 s (300 k-points, bands at 124 k-points) on 4 vCPUs (AMD EPYC), summing to 35 s.", "Our DFT code, HSE06 single point with band energies (6 atoms, 243 k-points, bands at 1 k-point): 30 s on 16 vCPUs (AMD EPYC).", "Our DFT code, HSE06 single point (6 atoms, 243 k-points): 23 s on 16 vCPUs (AMD EPYC).", "Our DFT code, r²SCAN DFPT Γ-point phonons, permittivity and Born charges with their ground state (6 atoms, 243 k-points, further k-points of its own for the field's response): 23 s on 16 vCPUs (AMD EPYC).", "pydefect, finite-size charge corrections, 10 runs: 2 to 4 s each on 4 vCPUs (AMD EPYC), summing to 27 s.", "Its runs, timed or not, include those on the perfect crystal, and the semilocal search for the defect's structures."]}}